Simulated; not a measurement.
{"formula": "MgIr4B4", "space_group": "P4_2/n", "property": "Bader charges", "method": {"name": "r²SCAN, with Bader's analysis of the density", "program": "our DFT code", "known_error": "In our tests on over 100 crystals, our DFT code's and VASP's mean charges of an element differed by 0.01 e in the median, and by about 0.3 e at most, in perchlorates, where our DFT code's match a calculation with all the electrons."}, "notes": ["A Bader charge is not an oxidation state: in a salt it's usually smaller, and in an alloy it also counts how the atoms share the space.", "Our own script averages the atoms' charges, and gives any maximum of the density on a bond between two like atoms of a non-metal or metalloid to those atoms.", "Electrons between the atoms, as in an electride, count as an atom's unless the density has a maximum there.", "The values leave out spin–orbit coupling."], "structure": {"origin_choice": 2, "cell": {"a": 7.448, "c": 4.089}, "sites": [["Mg", "2a", 0.25, 0.25, 0.25], ["Ir", "8g", 0.0963, 0.6354, 0.6396], ["B", "8g", 0.0413, 0.9118, 0.6369]], "relaxed_in": "r²SCAN", "starting_structure": "a calculated one from the Alexandria database"}, "values": {"mean_charges_e": {"Mg": 1.67, "Ir": -0.57, "B": 0.16}, "mean_basin_volumes_Å3": {"Mg": 6.4, "Ir": 19.1, "B": 7.7}}, "ground_state": {"method": "r²SCAN", "program": "our DFT code", "energy_above_hull_meV_per_atom": 23, "magnetic_order": "none"}, "run_times": {"this_property": ["Our DFT code, r²SCAN single point with Bader charges (18 atoms, 400 k-points): 32 s on 16 vCPUs (Intel Xeon)."]}}